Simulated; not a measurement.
{"formula": "CoP2", "space_group": "P2_1/c", "property": "relaxed structure and ground state", "method": {"name": "vdW-DF3-opt2", "program": "VASP 6.6.1", "in_general": "The crystal is relaxed with density functional theory in VASP, a plane-wave PAW code, using vdW-DF3-opt2, a nonlocal van der Waals functional, with spin. DFT starts from a learned potential's guess (PET-MAD or PET-OMat) where that lies near the starting structure, and from the starting structure too where the guess goes far. A few collinear magnetic orders are tried wherever a moment survives, and the relaxation keeps the starting symmetry unless such an order lowers it. All this is at 0 K, for perfectly ordered crystals, without zero-point energy, spin–orbit coupling or a Hubbard U. VASP gives the energies, forces and stresses, and our own optimiser moves the atoms and the cell, with the stress corrected for the finite cutoff."}, "values": {"volume_Å3_per_atom": 12.98, "density_g_per_cm3": 5.16, "formation_energy_eV_per_atom": -0.608, "band_gap_eV": 0.47, "least_direct_gap_eV": 0.47, "magnetic_order": "none"}, "structure": {"cell": {"a": 5.527, "b": 5.529, "c": 5.598, "beta": 114.48}, "sites": [["Co", "4e", 0.228, 0.0013, 0.2118], ["P", "4e", 0.1608, 0.1291, 0.8184], ["P", "4e", 0.3427, 0.6276, 0.1319]], "relaxed_in": "vdW-DF3-opt2", "starting_structure": "a measured one from the Crystallography Open Database", "before_relaxation": {"space_group": "P2_1/c", "cell": {"a": 5.551, "b": 5.549, "c": 5.614, "beta": 114.71}, "sites": [["Co", "4e", 0.2292, 0.0012, 0.2141], ["P", "4e", 0.1617, 0.1279, 0.818], ["P", "4e", 0.341, 0.6267, 0.1352]]}}, "measured": ["Measured at an unlisted temperature: a = 5.551 Å, b = 5.549 Å, c = 5.614 Å and β = 114.71° (Jeitschko et al., Journal of Solid State Chemistry 52, 320, 1984; COD 1536136). The relaxed volume is 0.9% smaller. In the measured cell, the relaxed fractional coordinates put every atom within 0.03 Å of its measured place."], "notes_on_the_results": {"notes": ["Relaxed CoP₂: space group P2_1/c, 12 atoms in the primitive cell, 12.98 Å³ per atom, 5.16 g/cm³", "Neighbours: Co has 6 P at 2.19 to 2.28 Å and 1 Co at 2.65 Å [CoP₆ octahedron, angles 80 to 106°]. P1 has 3 Co (1 at 2.19, 1 at 2.20 and 1 at 2.21 Å) and 1 P at 2.23 Å. P2 has 1 P at 2.23 Å and 3 Co (1 at 2.26, 1 at 2.27 and 1 at 2.28 Å).", "Formation energy: −0.608 eV per atom, from ferromagnetic hcp Co (space group P6_3/mmc) and black P (space group Cmce; measured enthalpies start from red P or else from white P, which lies higher).", "Magnetism: no moments survive from a start with parallel spins.", "Band gap (vdW-DF3-opt2): 0.47 eV, direct, at the zone-boundary point k = (0.5, 0, 0). The conduction bands are as low at a point near k = (0.18, 0.42, 0.23), to within 0.01 eV. Here k is in the reciprocal axes of the conventional cell."]}, "run_times": {"this_calculation": ["The learned potential PET-OMat, first guess at the structure, which DFT may not use (12 atoms): 7 s on 4 vCPUs (Intel Xeon).", "VASP, vdW-DF3-opt2 single point, 2 runs (12 atoms): 53 s (36 k-points, spin-polarised, light settings) and 71 s (128 k-points) on 16 vCPUs.", "The learned potential PET-OMat, finite-difference Hessian to precondition DFT's relaxation (12 atoms): 9 s on 4 vCPUs (Intel Xeon).", "VASP, vdW-DF3-opt2 relaxation (12 atoms, 72 k-points, 4 steps): 2.9 min on 16 vCPUs (AMD EPYC).", "VASP, vdW-DF3-opt2 single point with band energies (12 atoms, 128 k-points, bands at 337 k-points): 8.7 min on 16 vCPUs (AMD EPYC).", "Together these used 3.6 vCPU-hours."]}}